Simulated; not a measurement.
{"defect": "As in place of Ga (an antisite)", "place": "3.5 Å into the Al₀.₂₅Ga₀.₇₅As from interface 1, the (001) interface of GaAs under Al₀.₂₅Ga₀.₇₅As", "stack": "Al₀.₂₅Ga₀.₇₅As on GaAs(001)", "series": ["As on the Ga site of Al₀.₂₅Ga₀.₇₅As in a stack of Al₀.₂₅Ga₀.₇₅As on GaAs(001), by its depth at interface 1, the (001) interface of GaAs under Al₀.₂₅Ga₀.₇₅As"], "model": "The clean cell has 192 atoms and is 11.3 × 11.3 Å in the plane. It repeats 18 Å of GaAs and 16 Å of Al₀.₂₅Ga₀.₇₅As, with no vacuum. The cell is a coherent (001) superlattice of 18 Å of GaAs and 16 Å of Al₀.₂₅Ga₀.₇₅As, with GaAs's r²SCAN lattice constant in the plane (a = 5.668 Å). An alloy is ordered, so that each site's four neighbours have their sublattice's mean composition, and its band edges differ somewhat from a random one's. The alloy's cation planes are in turn pure Ga and half Al, so its nearest Al lies 3.5 Å from interface 1 and 0.7 Å from interface 2. It was built from the ideal lattices, and r²SCAN relaxed its atoms and its period.", "method": "Plane-wave PAW DFT in our DFT code, with waves that fade out about a cutoff of 510 eV and end at 561, the one k-point (¼, ¼, ¼) and 0.01 eV of Gaussian smearing. The meta-GGA r²SCAN and the screened hybrid HSE06 each relaxed all the atoms, at a fixed lattice. The learned potential PET-MAD, which knows no charge, relaxed 46 starts near this site and proposed 16 forms. Rough neutral single points, and then the relaxed states' orbitals, suggested which charges could be stable with the Fermi level between about -0.2 and 1.5 eV on HSE06's scale below. No charge past ±4 was tried, nor past ±2 in a cell that differs from the clean one only by an O atom or an added H. r²SCAN relaxed the likeliest forms, and some that were built by rule, with the charge +2, +1, 0, −1 or −2. In each charge that it held, it also relaxed any new form among the lowest two that another learned potential found from those forms and 32 or more distortions. That search had two rounds, whose starts and forms are counted together, repeats included. The second had more and other distortions, and handed up to twice as many forms to r²SCAN. HSE06 relaxed the lowest of them and further starts, with the charge +2, +1, 0, −1 or −2. Each charge's lowest state was then solved again, in every functional, with a free spin and a search for lower electronic states. A charge counts only if it stays at the defect. Its periodic images are removed by this study's own solution of Komsa and Pasquarello's model, with a Gaussian charge and a fitted dipole between layers of calculated permittivity, lined up at the far atoms. As a check, HSE06 relaxed each state again in a cell of twice the area, without that search. A layer's band edges are calculated apart, in the same functional on a k-mesh, and lined up by the potential at its inner atoms. They are the bulk material's, and lack a thin layer's confinement, though a monolayer's are those of the lone sheet. A crystal's have r²SCAN's shift from spin–orbit coupling, which nothing else has, and a glass's lie in the tails of its bands. No energy has vibrations or temperature.", "known_errors": "Against 10 measured levels of dangling bonds at Si and SiC under SiO₂, HSE06 was 0.58 eV off on average (28% of the gap). That failed our check, as it did no better between like cases than predicting no change. On Si its +1/0 levels were on average 0.31 eV too low (28%), and its 0/−1 levels 0.13 eV too high (12%). On SiC those of a C adatom over a second-layer C, which may not be the measured centre, were 2.01 eV too high (62%). Against 46 measured levels of main-group defects in bulk crystals, placed in the middle of such stacks' channels, HSE06 gave a value for 43, and was 0.13 eV off on average (7% of the gap). That missed our marks, but beat predicting no change between like cases. Against 24 measured levels of transition metals placed likewise, HSE06 was 0.18 eV off on average (13% of the gap). That passed our check. Against 7 measured valence offsets of heterojunctions, HSE06 was 0.12 eV off on average (23% of their size). That missed our marks, but beat predicting no change between like cases. HSE06's isotropic hyperfine couplings were a median of 22% from 9 measured ones. That missed our marks, but beat predicting no change between like cases. A 4×4 k-mesh moved r²SCAN's formation energies of seven defects by up to 0.03 eV (about 1%) in a stack on Si that is 12 Å wide, and a Si vacancy's by 0.18 eV (about 5%) in one of 11 Å. The search for forms had one round unless the method says two, and it can miss a lower one, above all in a glass. After one round, a harder search put some charge over 0.1 eV lower in r²SCAN in 18 of 70 random defects, by 0.55 eV on average (19% of those formation energies) and up to 1.3. After two, a third round did so in 8 of 50 others, by 0.47 eV on average (23% of those formation energies) and up to 1.0. A state with fewer than two unpaired electrons had our DFT code's light search for lower electronic states, and its standard one lowered none of 180 such states. In 139 defects, VASP's r²SCAN levels on the same structures differed by 0.02 eV on average (0.8% of the first layer's HSE06 gap).", "notes": ["At a level outside the gap of GaAs, one of the two charges would in time give its carrier to those bands. It stays at the defect here, since this thin cell's gap is wider or its own atoms hold it."], "conventions": "Edges, levels and orbitals count from each functional's own valence edge of GaAs, where that layer comes nearest to the defect. A formation energy has the Fermi level there, and exchanges atoms with grey As and α-Ga. A solid element has its r²SCAN structure, with rVV10 for As, a dense k-mesh, and no spin unless it's Cr, Mn, Fe, Co or Ni. A hybrid's energy for a metal is a doubtful zero, as the program often warned there of an unstable state, and its search lowered Co and Ni by 0.1 to 0.3 eV an atom. Atoms keep their numbers in the clean stack. The near atoms' places count from the defect's centre, with z across the layers. Each is at its periodic image nearest that, so a bond may cross the cell's edge. An IAO charge is an atom's charge in our DFT code's intrinsic atomic orbitals. A distortion includes any shift of whole layers against each other, which so small a cell can exaggerate.", "the_site_in_the_clean_stack_in_HSE06": {"atoms": [{"atom": "Ga127", "bonds_angstrom": ["As 2.456", "As 2.456", "As 2.456", "As 2.456"], "bond_angles_degrees": [109.3, 109.4, 109.4, 109.4, 109.4, 109.9], "iao_charge": 0.09}]}, "band_edges_eV": {"HSE06": {"GaAs": {"valence": 0.0, "conduction": 1.25}, "Al₀.₂₅Ga₀.₇₅As": {"valence": -0.14, "conduction": 1.44}}, "HISS": {"GaAs": {"valence": 0.0, "conduction": 1.62}, "Al₀.₂₅Ga₀.₇₅As": {"valence": -0.15, "conduction": 1.8}}, "TASK": {"GaAs": {"valence": 0.0, "conduction": 1.56}, "Al₀.₂₅Ga₀.₇₅As": {"valence": -0.16, "conduction": 1.76}}, "r²SCAN": {"GaAs": {"valence": 0.0, "conduction": 0.85}, "Al₀.₂₅Ga₀.₇₅As": {"valence": -0.14, "conduction": 1.06}}, "G₀W₀ from HSE06, in the bulk crystal, on HSE06's scale, with no like correction to the defect's levels": {"known_error": "G₀W₀'s edges aren't shown to be better than the hybrids'. It has no vertex terms or vibrations, its gap of Si is 1.41 eV, or 26% over the 1.12 measured at room temperature, and a start from r²SCAN made seven crystals' gaps 6 to 15% narrower.", "GaAs": {"valence": -0.58, "conduction": 0.91}, "Al₀.₂₅Ga₀.₇₅As": {"valence": -0.73, "conduction": 1.12}}}, "lowest held charges as the Fermi level rises through the gap of GaAs": {"HSE06": ["+2", "+1", "0"], "HISS": ["+2", "+1", "0"], "TASK": ["+2", "+1", "0", "−1"], "r²SCAN": ["+2", "+1", "0"]}, "charge_transition_levels": [{"charges": "+2/+1", "eV": {"HSE06": 0.29, "HISS": 0.46, "TASK": 0.2, "r²SCAN": 0.02}, "against GaAs": {"in the gap": ["HSE06", "HISS", "TASK", "r²SCAN"]}, "in_HSE06": {"both_charges_can_be_the_lowest": true, "mass_weighted_distortion_angstrom_root_u": 1.8, "from the edges of GaAs, eV": {"over_valence": 0.29, "under_conduction": 0.96}, "from the edges of Al₀.₂₅Ga₀.₇₅As, eV": {"over_valence": 0.42, "under_conduction": 1.15}, "at the fixed atoms of charge +2": {"vertical_level_eV": 0.46, "relaxation_energy_eV": 0.17}, "at the fixed atoms of charge +1": {"vertical_level_eV": 0.12, "relaxation_energy_eV": 0.16}, "eV in a cell of twice the area": 0.3}}, {"charges": "+1/0", "eV": {"HSE06": 0.65, "HISS": 0.86, "TASK": 0.61, "r²SCAN": 0.41}, "against GaAs": {"in the gap": ["HSE06", "HISS", "TASK", "r²SCAN"]}, "in_HSE06": {"both_charges_can_be_the_lowest": true, "mass_weighted_distortion_angstrom_root_u": 1.6, "from the edges of GaAs, eV": {"over_valence": 0.65, "under_conduction": 0.6}, "from the edges of Al₀.₂₅Ga₀.₇₅As, eV": {"over_valence": 0.79, "under_conduction": 0.78}, "at the fixed atoms of charge +1": {"vertical_level_eV": 0.78, "relaxation_energy_eV": 0.13}, "at the fixed atoms of charge 0": {"vertical_level_eV": 0.53, "relaxation_energy_eV": 0.13}, "eV in a cell of twice the area": 0.68}}, {"charges": "0/−1", "eV": {"HSE06": 1.59, "HISS": 1.83, "TASK": 1.55, "r²SCAN": 1.38}, "against GaAs": {"over the conduction edge": ["HSE06", "HISS", "r²SCAN"], "in the gap": ["TASK"]}, "in_HSE06": {"both_charges_can_be_the_lowest": true, "mass_weighted_distortion_angstrom_root_u": 10.2, "note": "The two charges differ in their bonds, so the distortion and any relaxation energy include that rebonding, which may have a barrier.", "from the edges of GaAs, eV": {"over_valence": 1.59, "under_conduction": -0.34}, "from the edges of Al₀.₂₅Ga₀.₇₅As, eV": {"over_valence": 1.73, "under_conduction": -0.16}, "at the fixed atoms of charge −1": {"vertical_level_eV": 1.04, "relaxation_energy_eV": 0.55}, "eV in a cell of twice the area": 1.63}}], "U = E(q+1) + E(q−1) − 2E(q), in eV, by q": {"+1": {"HSE06": 0.36, "HISS": 0.39, "TASK": 0.41, "r²SCAN": 0.38}, "0": {"HSE06": 0.94, "HISS": 0.97, "TASK": 0.95, "r²SCAN": 0.97}, "−1": {"r²SCAN": -0.08}}, "charge_states": [{"charge": "+2", "formation_energy_eV": {"HSE06": 1.56, "HISS": 1.42, "r²SCAN": 1.97}, "in_HSE06": {"net_spin_moment_mu_B": 0, "atoms": [{"atom": "As193", "bonds_angstrom": {"As119": 2.472, "As115": 2.472, "As135": 2.473, "As131": 2.473}, "bond_angles_degrees": [108.2, 109.6, 109.7, 109.7, 109.8, 109.8], "iao_charge": 0.31}], "new_bonds_angstrom": {"As115–As193": 2.47, "As119–As193": 2.47, "As131–As193": 2.47, "As135–As193": 2.47}, "largest_move_of_a_host_atom_angstrom": {"within 5 Å": 0.08, "beyond": 0.05}, "localised_orbitals": [{"eV": 0.42, "spin": "both", "filling": 0.0, "share_on_the_near_atoms": 0.73, "largest_shares": {"As115": 0.13, "As119": 0.13, "As193": 0.12, "As131": 0.11}}], "included_correction_for_periodic_images_eV": 0.12, "near_atoms_angstrom": {"As193": [0.0, 0.0, 0.04], "As119": [1.41, -1.41, -1.41], "As115": [-1.42, 1.42, -1.41], "As135": [1.43, 1.43, 1.46], "As131": [-1.43, -1.43, 1.47], "Al121": [2.84, -2.85, 0.07], "Ga111": [-0.07, -2.85, -2.84], "Ga105": [2.85, 0.07, -2.84], "Ga112": [0.06, 2.86, -2.84], "Ga107": [-2.86, -0.06, -2.84], "Al124": [-2.85, 2.85, 0.07], "Al122": [2.85, 2.86, -0.03], "Al123": [-2.86, -2.85, -0.03], "Ga137": [2.85, -0.05, 2.91], "Ga143": [0.05, -2.86, 2.91], "Ga144": [-0.06, 2.86, 2.91], "Ga139": [-2.86, 0.06, 2.91]}}, "change of HSE06's formation energy in a cell of twice the area, eV": 0.0}, {"charge": "+1", "formation_energy_eV": {"HSE06": 1.85, "HISS": 1.89, "r²SCAN": 1.99}, "in_HSE06": {"net_spin_moment_mu_B": 1, "atoms": [{"atom": "As193", "bonds_angstrom": {"As131": 2.522, "As135": 2.522, "As115": 2.553, "As119": 2.555}, "bond_angles_degrees": [108.4, 109.5, 109.5, 109.5, 109.5, 110.3], "iao_charge": 0.22}], "new_bonds_angstrom": {"As115–As193": 2.55, "As119–As193": 2.56, "As131–As193": 2.52, "As135–As193": 2.52}, "largest_move_of_a_host_atom_angstrom": {"within 5 Å": 0.11, "beyond": 0.03}, "hirshfeld_spins": {"As119": 0.17, "As115": 0.17, "As135": 0.11, "As131": 0.11}, "hyperfine_couplings_MHz": [{"atom": "As193", "isotope": "As-75", "isotropic": 2790.8, "principal_values": [2777.7, 2796.1, 2798.5]}, {"atom": "As119", "isotope": "As-75", "isotropic": 218.9, "principal_values": [156.0, 158.4, 342.3]}, {"atom": "As115", "isotope": "As-75", "isotropic": 216.9, "principal_values": [154.4, 156.8, 339.5]}, {"atom": "As135", "isotope": "As-75", "isotropic": 85.4, "principal_values": [41.8, 41.9, 172.4]}], "localised_orbitals": [{"eV": 0.16, "spin": "up", "filling": 1.0, "share_on_the_near_atoms": 0.73, "largest_shares": {"As119": 0.15, "As115": 0.14, "As193": 0.12, "As135": 0.1}}, {"eV": 0.75, "spin": "down", "filling": 0.0, "share_on_the_near_atoms": 0.72, "largest_shares": {"As115": 0.13, "As119": 0.13, "As193": 0.11, "As135": 0.1}}], "included_correction_for_periodic_images_eV": 0.03, "near_atoms_angstrom": {"As193": [0.0, 0.0, 0.02], "As135": [1.44, 1.45, 1.5], "As131": [-1.45, -1.44, 1.5], "As119": [1.48, -1.48, -1.44], "As115": [-1.49, 1.48, -1.43], "Al122": [2.84, 2.85, 0.0], "Al123": [-2.85, -2.84, 0.0], "Ga105": [2.86, 0.03, -2.84], "Ga111": [-0.03, -2.86, -2.84], "Ga112": [0.02, 2.86, -2.84], "Ga107": [-2.86, -0.02, -2.84], "Al121": [2.86, -2.86, 0.05], "Al124": [-2.87, 2.86, 0.05], "Ga137": [2.85, -0.04, 2.9], "Ga143": [0.03, -2.85, 2.9], "Ga144": [-0.04, 2.86, 2.9], "Ga139": [-2.86, 0.04, 2.9]}}, "change of HSE06's formation energy in a cell of twice the area, eV": 0.02}, {"charge": "0", "formation_energy_eV": {"HSE06": 2.5, "HISS": 2.74, "r²SCAN": 2.4}, "in_HSE06": {"net_spin_moment_mu_B": 0, "atoms": [{"atom": "As193", "bonds_angstrom": {"As131": 2.562, "As135": 2.563, "As119": 2.616, "As115": 2.616}, "bond_angles_degrees": [106.8, 109.3, 109.3, 109.5, 109.5, 112.3], "iao_charge": 0.17}], "new_bonds_angstrom": {"As115–As193": 2.62, "As119–As193": 2.62, "As131–As193": 2.56, "As135–As193": 2.56}, "largest_move_of_a_host_atom_angstrom": {"within 5 Å": 0.18, "beyond": 0.04}, "localised_orbitals": [{"eV": 0.55, "spin": "both", "filling": 1.0, "share_on_the_near_atoms": 0.73, "largest_shares": {"As115": 0.15, "As119": 0.15, "As193": 0.11, "As135": 0.1}}], "included_correction_for_periodic_images_eV": 0.0, "near_atoms_angstrom": {"As193": [0.0, 0.0, 0.0], "As131": [-1.46, -1.45, 1.53], "As135": [1.45, 1.45, 1.53], "As119": [1.53, -1.54, -1.46], "As115": [-1.54, 1.53, -1.46], "Al122": [2.83, 2.83, 0.02], "Al123": [-2.83, -2.83, 0.02], "Ga105": [2.86, -0.01, -2.83], "Ga112": [-0.01, 2.86, -2.83], "Ga111": [0.01, -2.86, -2.83], "Ga107": [-2.86, 0.01, -2.83], "Al121": [2.87, -2.88, 0.03], "Al124": [-2.88, 2.87, 0.03], "Ga143": [0.02, -2.85, 2.9], "Ga139": [-2.85, 0.02, 2.9], "Ga137": [2.85, -0.02, 2.9], "Ga144": [-0.02, 2.85, 2.9]}}, "change of HSE06's formation energy in a cell of twice the area, eV": 0.05, "higher_forms_without_the_electronic_search": {"r²SCAN": [{"eV_higher": 0.4, "net_spin_moment_mu_B": 0, "new_bonds_angstrom": {"As115–As193": 2.46, "As131–As193": 2.46, "As135–As193": 2.46}}]}}, {"charge": "−1", "formation_energy_eV": {"HSE06": 4.09, "HISS": 4.57, "r²SCAN": 3.77}, "in_HSE06": {"net_spin_moment_mu_B": 1, "atoms": [{"atom": "As193", "bonds_angstrom": {"As135": 2.498, "As119": 2.524, "As115": 2.524}, "bond_angles_degrees": [118.9, 119.2, 119.2], "iao_charge": 0.03}], "new_bonds_angstrom": {"As115–As193": 2.52, "As119–As193": 2.52, "As135–As193": 2.5}, "largest_move_of_a_host_atom_angstrom": {"within 5 Å": 0.26, "beyond": 0.07}, "hirshfeld_spins": {"As193": 0.31, "As115": 0.1, "As119": 0.1, "As135": 0.09}, "hyperfine_couplings_MHz": [{"atom": "As193", "isotope": "As-75", "isotropic": 1221.7, "principal_values": [1101.8, 1106.6, 1456.7]}, {"atom": "As115", "isotope": "As-75", "isotropic": 149.7, "principal_values": [117.7, 119.2, 212.3]}, {"atom": "As119", "isotope": "As-75", "isotropic": 149.7, "principal_values": [117.7, 119.2, 212.2]}, {"atom": "As131", "isotope": "As-75", "isotropic": 85.4, "principal_values": [79.4, 79.5, 97.3]}], "localised_orbitals": [{"eV": 0.09, "spin": "up", "filling": 1.0, "share_on_the_near_atoms": 0.68, "largest_shares": {"As193": 0.2, "As131": 0.16, "As115": 0.07, "As119": 0.07}}, {"eV": 0.26, "spin": "down", "filling": 1.0, "share_on_the_near_atoms": 0.72, "largest_shares": {"As193": 0.21, "As131": 0.12, "As115": 0.09, "As119": 0.09}}, {"eV": 1.07, "spin": "up", "filling": 1.0, "share_on_the_near_atoms": 0.72, "largest_shares": {"As193": 0.23, "As115": 0.11, "As119": 0.11, "As135": 0.1}}], "included_correction_for_periodic_images_eV": 0.05, "near_atoms_angstrom": {"As193": [0.65, 0.65, -0.57], "As131": [-1.27, -1.27, 1.32], "As119": [1.54, -1.54, -1.46], "As115": [-1.54, 1.54, -1.46], "As135": [1.51, 1.51, 1.62], "Al123": [-2.76, -2.76, 0.13], "Ga143": [-0.1, -2.78, 2.8], "Ga139": [-2.78, -0.1, 2.8], "Al122": [2.81, 2.81, 0.02], "Ga111": [-0.02, -2.87, -2.8], "Ga107": [-2.87, -0.02, -2.8], "Ga105": [2.88, -0.03, -2.83], "Ga112": [-0.03, 2.88, -2.83], "Al121": [2.85, -2.88, 0.07], "Al124": [-2.88, 2.85, 0.07], "Ga144": [-0.06, 2.84, 2.93], "Ga137": [2.84, -0.06, 2.93]}}, "change of HSE06's formation energy in a cell of twice the area, eV": 0.09, "higher_forms_without_the_electronic_search": {"r²SCAN": [{"eV_higher": 0.12, "net_spin_moment_mu_B": 1, "new_bonds_angstrom": {"As115–As193": 2.53, "As131–As193": 2.52, "As135–As193": 2.52}}]}}], "HSE06's levels beyond that range, without the electronic search, eV": {"−1/−2": 1.63}, "agreement_of_the_functionals": {"formation_energies_of_one_sign": "4 of 4"}, "run_times": ["r²SCAN relaxation in our DFT code (192 atoms): 116 s on 16 vCPUs (AMD EPYC).", "search of the defect's forms with the learned potential PET-MAD, 2 runs (192 atoms): 91 to 136 s each on 16 vCPUs (Intel Xeon).", "r²SCAN single point with a search for lower states in our DFT code (192 atoms): 127 s on 32 vCPUs (AMD EPYC).", "r²SCAN rough single points on the proposed forms in our DFT code, 3 runs (192 atoms): 304 to 583 s each on 16 vCPUs (AMD EPYC 9755, Intel Xeon Platinum 8259CL).", "r²SCAN relaxation in our DFT code, 27 runs (192 atoms): 11 to 47 s each on one H100.", "relaxations with a learned potential, and not DFT, 10 runs (192 atoms): 4 to 8 s each on one shared H100.", "r²SCAN single point with a search for lower states in our DFT code, 6 runs (192 atoms): 15 to 22 s each on one H100.", "HSE06 relaxation in our DFT code (192 atoms): 215 s on 32 vCPUs (AMD EPYC).", "HSE06 single point with a search for lower states in our DFT code, 10 runs (192 atoms): 54 to 64 s each on one H100.", "HSE06 relaxation in our DFT code, 9 runs (192 to 384 atoms): 19 to 144 s each on one H100.", "HISS single point with a search for lower states in our DFT code, 5 runs (192 atoms): 66 to 76 s each on one H100.", "TASK single point with a search for lower states in our DFT code, 4 runs (192 atoms): 16 to 21 s each on one H100.", "TASK single point with a search for lower states in our DFT code (192 atoms): 129 s on 32 vCPUs (AMD EPYC).", "HSE06 relaxation in our DFT code (384 atoms): 46 s on one H200."]}